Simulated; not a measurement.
{"molecule": "AsMe2", "what": "The cross section and rate for the ionisation of dimethylarsenic by electrons, with its polarisability, in the gas", "formula": "C2H6As", "ligands": {"Me": "methyl"}, "about": "Each species is calculated as one molecule in vacuum, in its lowest form found. Molecules are chosen to fill series, and some have never been made.", "series": ["The ions of MMe2, in the gas", "The ions of AsX2, in the gas", "The ions of AsH₂₋ₙMeₙ, in the gas", "The ions of AsMeₙ, in the gas"], "method": {"structure": "The lowest form found of the neutral, a doublet, from starts that the learned potential OrbMol-v2 proposed. It was relaxed in ωB97X-D3(BJ), in PySCF.", "cross_section": "The binary-encounter-Bethe (BEB) model of Kim and Rudd (Phys. Rev. A 50, 3954), a formula with no fitted constant, on the binding and kinetic energies of Hartree–Fock orbitals from PySCF 2.15.1. Those are in def2-TZVP. The level with the largest share (96%) of the orbital that ωB97X-D3(BJ)'s ion lacks is moved to ωB97M-V's vertical ionisation energy, as is any that lies above that, and the others keep Hartree–Fock's energies, which are often too deep. The rates depend strongly on those levels, so they're rougher than the peak. It's the total over all the ions that a collision gives, but leaves out excitation followed by autoionisation. Orbitals of like energies are listed together. Atoms beyond Ne have that basis uncontracted, and SBKJC core potentials, after Huo and Kim (Chem. Phys. Lett. 319, 576). Ionisation from those cores is left out.", "on_G₀W₀'s_levels": "The same sum, on ωB97X-D3(BJ)'s orbitals in that basis, with their binding energies from PySCF's G₀W₀ (density-fitted, by analytic continuation), and with no level moved. Each estimates a band of the photoelectron spectrum, without spin–orbit coupling, though beyond about 20 eV a real band often breaks up into satellites. Levels that DFT puts deeper than 40 eV only keep DFT's energies, and are marked so. A level's make-up is Löwdin's, in the free atoms' orbitals. Each spin has levels of its own, which only roughly stand for the ion's multiplets.", "dipole_and_polarisability": "ωB97M-V without its VV10 term, in PySCF, with all electrons in x2c-TZVPPall and diffuse functions. The polarisability is the electronic part alone, from the dipole in small static fields."}, "checks_against_measurements": ["On 13 measured peak cross sections of main-group molecules (etchants, CO2 and halides of Si, Ga, Ge and Sn), BEB on Hartree–Fock's levels is off by a mean of 1.54 Å² (20.6%), and it misses the limits that were set beforehand (20% in values, 50% in their differences, and 85% of those with the right sign). Its mean signed error is -9.8%, and its largest is 3.71 Å². Its differences between related molecules are 38% off, and 10 of the 11 that are clearly not zero have the right sign. On those 13, BEB on G₀W₀'s levels is off by 22.7%, and misses the limits too. On 7 more (alcohols, oxides of nitrogen and C2H2), which are too few to judge, the two are off by 12.5% and 20.6%, or 16.1% and 19.5% with a rough value for SiMe4.", "The rates, and the cross sections away from the peak, aren't checked.", "On 240 measured photoelectron bands up to 20 eV, of 50 small closed-shell molecules with no metal (matched in order), G₀W₀ is off by a mean of 0.24 eV (1.6%) and at most 1.0 eV, which passes the limit of 3% that was set beforehand. On 58 measured first bands of closed shells, many with heavy atoms, G₀W₀ is off by a mean of 0.15 eV (1.3%) and at most 0.5 eV, which passes the limit of 3% that was set beforehand. Radicals' aren't checked.", "On 16 measured polarisabilities (of hydrides, halides, three metallocenes and OsO4), ωB97M-V is off by a mean of 0.31 Å³ (3.6%), which passes the limit of 6% that was set beforehand, as do its trends. It had no case like this one, so this counts as unchecked."], "vertical_ionisation_energy_eV": {"ωB97M-V": 7.89, "PBE0-D3(BJ)": 7.99, "r²SCAN-D4": 8.09, "B2GP-PLYP-D3(BJ)": 7.94, "CCSD(T)": 7.97}, "Hartree–Fock_orbitals_[binding_eV,kinetic_eV,electrons]": [[8.6, 15.7, 1, "moved to the ionisation energy"], [9.6, 19.7, 1], [10.1, 20.8, 1], [11.8, 26.3, 2], [15.0, 26.4, 4], [15.6, 24.3, 3], [15.9, 23.3, 1], [18.5, 17.9, 1], [20.1, 18.6, 1], [25.2, 33.6, 2], [26.7, 27.5, 2], [305.4, 435.9, 4]], "BEB_cross_section_Å²": {"8 eV": 0.0179, "10 eV": 0.406, "12 eV": 1.09, "15 eV": 2.23, "20 eV": 4.55, "30 eV": 7.7, "50 eV": 9.93, "70 eV": 10.2, "100 eV": 9.58, "200 eV": 7.27, "500 eV": 4.12, "1000 eV": 2.46}, "its_peak": {"eV": 64, "Å²": 10.2}, "BEB_rate_coefficient_for_Maxwellian_electrons_m³_per_s": {"kT = 2 eV": {"value": 5.7e-16, "with_the_methods'_highest_and_lowest_ionisation_energies": [5.2e-16, 5.7e-16]}, "kT = 3 eV": {"value": 3.5e-15, "with_the_methods'_highest_and_lowest_ionisation_energies": [3.3e-15, 3.5e-15]}, "kT = 5 eV": {"value": 1.8e-14, "with_the_methods'_highest_and_lowest_ionisation_energies": [1.8e-14, 1.8e-14]}, "kT = 10 eV": {"value": 8.1e-14, "with_the_methods'_highest_and_lowest_ionisation_energies": [8e-14, 8.1e-14]}}, "on_G₀W₀'s_levels": {"G₀W₀_levels_[binding_eV,kinetic_eV,electrons,make-up]": [[8.1, 15.9, 1, "91% As 4p"], [9.5, 21.1, 1, "52% As 4p, 22% C 2p"], [9.9, 21.7, 1, "51% As 4p, 24% C 2p"], [11.4, 27.1, 2, "61% C 2p, 26% As 4p"], [14.1, 26.8, 4, "59% C 2p, 37% H 1s"], [14.8, 24.3, 4, "58% C 2p, 34% H 1s"], [17.2, 18.9, 1, "47% As 4s, 35% C 2p"], [18.2, 19.7, 1, "47% As 4s, 30% C 2p"], [22.3, 34.5, 2, "52% C 2s, 39% H 1s"], [23.3, 27.0, 2, "45% C 2s, 30% H 1s"], [279.4, 435.5, 4, "99% C 1s", "DFT's"]], "BEB_cross_section_Å²": {"10 eV": 0.364, "12 eV": 1.09, "15 eV": 2.37, "20 eV": 4.99, "30 eV": 8.42, "50 eV": 10.7, "70 eV": 10.9, "100 eV": 10.3, "200 eV": 7.76, "500 eV": 4.38, "1000 eV": 2.61}, "its_peak": {"eV": 63, "Å²": 11.0}, "BEB_rate_coefficient_for_Maxwellian_electrons_m³_per_s": {"kT = 2 eV": 5.6e-16, "kT = 3 eV": 3.6e-15, "kT = 5 eV": 1.9e-14, "kT = 10 eV": 8.8e-14}, "agreement": "Its first level, at 8.09 eV, is 2% above ωB97M-V's vertical ionisation energy without its spin–orbit shift. Its peak is 8% above that on Hartree–Fock's levels, and its rate at kT = 3 eV is 3% above theirs."}, "in_ωB97M-V": {"dipole_moment_D": 1.03, "mean_polarisability_Å³": 8.96}, "atoms_in_ωB97X-D3(BJ)_Å": "As 0.000 0.000 0.000; C 1.620 -0.309 -1.061; H 2.457 0.258 -0.645; H 1.881 -1.370 -1.048; H 1.456 0.005 -2.092; C 0.735 -0.677 1.687; H -0.015 -0.606 2.476; H 1.035 -1.722 1.576; H 1.612 -0.094 1.977", "run_times": ["ωB97X-D3(BJ) relaxations of a neutral species, with its vibrations, and its single points in four functionals and with spin–orbit coupling, and its ions at that structure, its Hartree–Fock orbitals and its dipole in small fields, in PySCF (9 atoms): 388 s on 4 vCPUs (AMD EPYC).", "ωB97X-D3(BJ) single points of a neutral and its cation, with the neutral's Hartree–Fock orbitals and G0W0 levels, in PySCF (9 atoms): 39 s on 4 vCPUs (AMD EPYC)."]}